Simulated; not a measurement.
{"formula": "Y3CF3", "space_group": "R-3", "property": "plasma frequency and Fermi velocity", "method": {"name": "r²SCAN", "program": "The DFT code and BoltzTraP2 26.3.1", "known_error": "In our tests on 28 metals, its plasma frequencies missed the measured ones by 13% in the median and were mostly too high, most of all in the magnets Fe and FeSn, at 1.7 and 2.6 times the measured."}, "notes": ["BoltzTraP2 interpolated the bands from 455 irreducible k-points. The sums over the Fermi surface are at 300 K, without spin–orbit coupling. The plasma frequency is Drude's, unscreened. All electrons are taken to have one mean free path λ, which isn't calculated. Correlations that make electrons heavier are left out.", "These are the figures of the magnetic order that is given, and can change much with that order.", "The remaining notes are on the crystal's structure and ground state.", "Without a U, r²SCAN can turn an insulating oxide or halide with moments into a metal."], "caution": "The crystal's structure or ground state is in some doubt; see the notes after the results.", "structure": {"cell": {"a": 6.369, "c": 19.085}, "sites": [["Y", "18f", 0.0005, 0.3588, 0.4264], ["C", "6c", 0, 0, 0.167], ["F", "18f", 0.0073, 0.3078, 0.6289]], "relaxed_in": "r²SCAN", "starting_structure": "a calculated one from the Alexandria database"}, "values": {"plasma_frequency_eV": 1.98, "rms_fermi_velocity_1e5_m_per_s": 2.28, "resistivity_times_mean_free_path_1e-16_ohm_m2": 31.8, "lowest_plasma_frequency_eV": 1.26, "highest_plasma_frequency_eV": 2.25, "resistivity_times_mean_free_path_along_best_axis_1e-16_ohm_m2": 25.2, "resistivity_times_mean_free_path_along_worst_axis_1e-16_ohm_m2": 66.0, "spin_polarisation_of_current_percent": 25}, "ground_state": {"method": "r²SCAN", "program": "dft", "energy_above_hull_meV_per_atom": 90, "magnetic_order": "ferromagnetic", "kind_of_order_is_decided_in_this_method": false}, "notes_on_the_results": {"notes": ["The plasma frequency is 2.25 eV in the ab plane and 1.26 along c, with a root mean square of 1.98.", "The resistivity times λ is 25.2 × 10⁻¹⁶ Ω m² in the ab plane and 66.0 along c, with a harmonic mean of 31.8.", "The mean plasma frequency is 1.56 eV for the majority spin and 1.21 eV for the minority spin, which add in squares. In these sums the two spins have 0.27 and 0.19 states per eV and atom, with root-mean-square velocities of 2.35 and 2.18 × 10⁵ m/s. With one relaxation time, the current's spin polarisation is 25%, in favour of the majority spin.", "The remaining notes are on the crystal's structure and ground state.", "DFT often gives a metal weak moments that the real one lacks, so this one's may not be real."]}, "run_times": {"this_property": ["r²SCAN single point with band energies, 5 runs (14 atoms, 432 k-points, spin-polarised): from 21 s (bands at 74 k-points) to 35 s (bands at 455 k-points) on 16 vCPUs (AMD EPYC), summing to 2.4 min.", "BoltzTraP2, band interpolation and Boltzmann transport, 3 runs (14 atoms, 6 bands): from 3 s (74 irreducible k-points) to 4 s (455 irreducible k-points) on 4 vCPUs (AMD EPYC), summing to 10 s.", "Together these used 40 vCPU-minutes."]}}